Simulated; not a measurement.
{"formula": "CsNdGeI6", "space_group": "P312", "property": "refractive index and optical absorption", "method": {"name": "r²SCAN+rVV10 by independent particles, moved to HSE06's gap, without excitons, local fields, phonons or spin–orbit coupling", "program": "our DFT code", "known_error": "We have no test with 4f electrons held in the core, and in our tests on 54 other crystals with direct gaps over 1.2 eV, it missed the refractive index measured below the gap by 3% on average."}, "notes": ["If p, d or f levels of I form a band edge, spin–orbit coupling mixes them, which can shrink the spread between polarisations. The 4f electrons of Nd are held in the core, so every transition from or to them is missing, and the real crystal can absorb light below these onsets.", "The onsets share the error of HSE06's gap. In our tests on six semiconductors with 4f electrons in the core, HSE06's gap was narrower than the measured one, mostly an edge of absorption, by 0.35 eV on average and by up to 0.6.", "Coordinates of k are in the reciprocal axes of the conventional cell.", "The remaining notes are on the crystal's structure and ground state.", "Nd is calculated as trivalent, with its 4f electrons held in the core, so their moment and levels are left out. Its PAW file is pslibrary's, regenerated with an added f projector that was set by agreement with VASP.", "The gap in r²SCAN+rVV10 is usually too narrow, but the 4f levels that are left out, above all Pr's and Tb's, can really lie inside a wide gap, and make the real one narrower still.", "With spin–orbit coupling a gap in r²SCAN+rVV10 is usually too narrow, so it needn't be nearer the real one than the gap without.", "The ground state's values with spin–orbit coupling are our DFT code's without it, plus the changes that VASP finds in r²SCAN, since our DFT code can't add it with our PAW files that hold 4f electrons in the core."], "caution": "Some of these results are doubtful; see the notes after them.", "values": {"refractive_index_at_long_wavelengths": 2.09, "electronic_permittivity": 4.36, "refractive_index_at_589_nm": 2.22, "refractive_index_at_589_nm_by_polarisation": {"across c": 2.24, "along c": 2.16}, "birefringence_at_long_wavelengths": 0.048, "birefringence_at_589_nm": 0.082, "abbe_number": 11, "onset_of_direct_absorption_at_1_per_μm_eV": 3.5, "onset_above_band_gap_eV": 0.01, "onset_of_direct_absorption_at_10_per_μm_eV": 3.57, "direct_absorption_at_589_nm_per_μm": 0, "efficiency_of_an_ideal_solar_cell_0.5_μm_thick_by_direct_absorption_percent": 1.3}, "structure": {"cell": {"a": 7.951, "c": 7.956}, "sites": [["Cs", "1a", 0, 0, 0], ["Nd", "1d", "1/3", "2/3", 0.5], ["Ge", "1f", "2/3", "1/3", 0.5], ["I", "6l", 0.3884, 0.0109, 0.2742]], "relaxed_in": "r²SCAN+rVV10", "starting_structure": "a calculated one from the Alexandria database"}, "ground_state": {"method": "r²SCAN+rVV10", "program": "our DFT code", "energy_above_hull_meV_per_atom": 63, "magnetic_order_without_4f_moments": "none"}, "notes_on_the_results": {"notes": ["Every transition is moved up by 0.50 eV, which makes the least direct gap 3.50 eV, as in HSE06. That is also its band gap, to within 0.02 eV.", "The transition across r²SCAN+rVV10's least direct gap, at a point near k = (0.67, −0.33, 0.35), is allowed: its Kane energy 2|p|²/m is 1.84 eV, as a mean over polarisations (2.8 across c and 0.00 along c).", "Some polarisation reaches 1 per μm at 3.50 eV, and at 3.81 eV all of them do, a spread of 0.30 eV. By axis, it is first reached at 3.50 eV across c and 3.81 eV along c.", "Up to 11 eV, the mean ε₂, smoothed by 0.1 eV, has 5 peaks, of which the lowest in energy and the most prominent are 5.4 at 3.8 eV, 6.1 at 4.4 eV, 6.7 at 5.3 eV and 5.7 at 6.3 eV.", "Spin–orbit coupling, which is left out, narrows the least direct gap by an estimated 0.16 eV, and may move the onsets by as much.", "The remaining notes are on the crystal's structure and ground state.", "The ground state's band edges weren't searched for again with spin–orbit coupling, so its gap with that may be too wide."]}, "run_times": {"this_property": ["Our DFT code, HSE06 single point with band energies (9 atoms, 3×3×3 k-mesh, bands at 5 k-points): 91 s on 16 vCPUs (AMD EPYC).", "Our DFT code, r²SCAN+rVV10 single point with independent-particle optics (9 atoms, 4×4×4 k-mesh, 144 bands, k·p interpolation between the k-points): 2.5 min on 4 vCPUs (Intel Xeon).", "Our DFT code, r²SCAN+rVV10 single point with independent-particle optics (9 atoms, 4×4×4 k-mesh, 1 k-point for the optics, 32 empty bands): 97 s on 4 vCPUs (Intel Xeon).", "Together these used 41 vCPU-minutes."]}}